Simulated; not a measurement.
{"formula": "Ni3Ir", "space_group": "Pnma", "property": "Bader charges", "method": {"name": "r²SCAN, with Bader's analysis of the density", "program": "our DFT code", "known_error": "In our tests on over 100 crystals, our DFT code's and VASP's mean charges of an element differed by 0.01 e in the median, and by about 0.3 e at most, in perchlorates, where our DFT code's match a calculation with all the electrons."}, "notes": ["Sites are numbered by element in the order of the structure's list, and are given only where an element's atoms differ by 0.05 e or more.", "A Bader charge is not an oxidation state: in a salt it's usually smaller, and in an alloy it also counts how the atoms share the space.", "Our own script averages the atoms' charges, and gives any maximum of the density on a bond between two like atoms of a non-metal or metalloid to those atoms.", "Electrons between the atoms, as in an electride, count as an atom's unless the density has a maximum there.", "The values leave out spin–orbit coupling.", "The remaining notes are on the crystal's structure and ground state.", "r²SCAN can give a metal moments that are too large, or that the real one lacks, and can choose the wrong order."], "caution": "The crystal's structure or ground state is in some doubt; see the notes after the results.", "structure": {"cell": {"a": 4.449, "b": 8.299, "c": 5.061}, "sites": [["Ni", "4c", 0.082, 0.25, 0.1303], ["Ni", "8d", 0.252, 0.5021, 0.8771], ["Ir", "4c", 0.078, 0.25, 0.6234]], "relaxed_in": "r²SCAN", "starting_structure": "a calculated one from the Alexandria database"}, "values": {"mean_charges_e": {"Ni": 0.15, "Ir": -0.45}, "charges_of_unlike_sites_e": {"Ni1": 0.1, "Ni2": 0.18}, "mean_basin_volumes_Å3": {"Ni": 10.4, "Ir": 15.6}}, "ground_state": {"method": "r²SCAN", "program": "our DFT code", "energy_above_hull_meV_per_atom": 15, "magnetic_order": "ferromagnetic"}, "notes_on_the_results": {"notes": ["The remaining notes are on the crystal's structure and ground state.", "Learned potentials relaxed some other structures of this formula and put them higher, and DFT didn't calculate them, so one may still be lower."]}, "run_times": {"this_property": ["Our DFT code, r²SCAN single point with Bader charges (16 atoms, 448 k-points, spin-polarised): 98 s on 16 vCPUs (AMD EPYC)."]}}